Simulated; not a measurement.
{"material": "amorphous Si₄₇N₄₃O₁₀ at 2.589 g/cm³", "nominal_atomic_percent": {"N": 43.0, "O": 10.0, "Si": 47.0}, "how_its_cells_were_made": "Learned potentials (NEPs) cooled 6 melts of about 100 atoms (starting temperature 4200 to 4600 K) at 7.4 to 32 K/ps, at the stated density. Of several coolings of each, the amorphous one of lowest energy was annealed by the learned potential PET-MAD. The amorphous ones were 4 from NEP89 and 2 from the NEP fitted to PBEsol. VASP, in r²SCAN+rVV10 without spin, then relaxed each glass's atoms at 0 K. Springs hindered gas molecules from forming while it was hot. The density is an input. So fast a quench leaves far more dangling bonds than a real film has, and the composition may really crystallise or unmix.", "cells": 6, "density": {"method": "It's an input.", "g_per_cm3": 2.59}, "pressure": {"method": "The static pressure at that density, in r²SCAN+rVV10 by our DFT code.", "known_error": "It was within 1.5 GPa of VASP's in 19 films. It depends on the quench, and isn't a prediction of a deposited film's stress.", "gpa": -4.7}, "thermal_conductivity": {"method": "Calculated by the harmonic theory of Allen and Feldman, in r²SCAN+rVV10 without spin, by our plane-wave PAW DFT code. That relaxed each cell's atoms again at its volume, to 0.003 eV/Å, and found its force constants by perturbation theory, at 500 eV and the k-point (¼, ¼, ¼). They were interpolated to 4×4×4 wavevectors, with the long-ranged forces of the Born charges. A mode's diffusivity sums its couplings to the others by the heat flux, and we gave that sum's delta function a Gaussian's standard deviation of 1.6 to 1.7 meV, which is four spacings of the lower half of the modes. The modes have Bose–Einstein statistics, and the structure is frozen at every temperature. Anharmonicity, the long free paths of sound waves, any electrons' heat and a film's interfaces are left out.", "known_error": "It failed its check, and can read far too low. For 17 films of silicon nitride, silicon and carbon at room temperature, it gave a median 0.7 of the measured value, and 0.4 to 1.0 for eight in ten. It told them apart no better than one constant does. Hydrogenated silicon came out at a third of the measured value, and a bulk diamond-like carbon at under a tenth. Three carbon films read 0.8 to 1.5 at room temperature, and 0.4 to 0.9 at 100 K.", "numerical_tests": "In tests on ten networks' cells, more k-points moved the value at 300 K by 1% or less, and the Born charges' forces by up to 3%. Twice the atoms raised silicon's by 11%. VASP's force constants, with our own sum, agreed within about 1% in one cell.", "cautions": ["Some of these results are doubtful; see the notes after them."], "at_300_k_w_per_m_k": 1.07, "its_standard_error_over_the_cells": 0.006, "by_cell_at_300_k_w_per_m_k": {"1": 1.05, "2": 1.09, "3": 1.07, "4": 1.07, "5": 1.05, "6": 1.07}, "thermal_diffusivity_at_300_k_mm2_per_s": 0.576, "by_temperature_w_per_m_k": {"100 K": 0.424, "150 K": 0.663, "200 K": 0.841, "250 K": 0.97, "300 K": 1.07, "400 K": 1.19, "500 K": 1.26, "600 K": 1.31}, "notes_on_the_results": {"cautions": ["In every cell, halving or doubling the Gaussian changes the value at 100 K by 13 to 18%."]}}, "minimum_thermal_conductivity": {"method": "Cahill and Pohl's formula, for comparison, with the speeds of sound from Voigt's averages of VASP's r²SCAN+rVV10 elastic constants. For those a learned potential proposed how the ions follow a strain.", "known_error": "For 17 films, the value at 300 K was a median 0.75 of the measured one, and 0.55 to 1.5 for eight in ten. It told them apart no better than one constant does.", "longitudinal_and_transverse_speeds_km_per_s": [8.88, 5.33], "at_300_k_w_per_m_k": 1.4, "at_high_temperature_w_per_m_k": 1.9}, "thermodynamics": {"method": "Our harmonic sums over the same r²SCAN+rVV10 modes of our DFT code, at constant volume.", "known_error": "They weren't checked against measurements. They leave out anharmonicity, expansion, the glass transition and the configurational entropy.", "heat_capacity_j_per_g_k": {"100 K": 0.19, "150 K": 0.349, "200 K": 0.491, "250 K": 0.613, "300 K": 0.714, "400 K": 0.86, "500 K": 0.955, "600 K": 1.02}, "vibrational_entropy_at_300_k_j_per_k_and_mole_of_atoms": 11.7, "zero_point_energy_mev_per_atom": 101.0}, "vibrations": {"method": "Our sums over the same harmonic r²SCAN+rVV10 modes and Allen–Feldman diffusivities of our DFT code, with the cells pooled. A participation ratio is 1 where all atoms share a mode's energy equally.", "known_error": "They weren't checked against measurements. In four cells of various glasses, VASP's wavenumbers agreed within about 5 cm⁻¹ (root mean square). So small a cell describes the lowest band poorly, and overstates a localised mode's participation ratio.", "columns": ["per cent of the modes", "their mean diffusivity in mm²/s", "per cent of the conductivity at 300 K", "their mean participation ratio at Γ", "per cent of the infrared intensity at Γ, by the Born charges of every cell"], "by_wavenumber_per_cm": {"0 to 100": [1.4, 2.23, 9.2, 0.11, 0.1], "100 to 200": [9.0, 0.871, 21.7, 0.4, 0.5], "200 to 300": [13.1, 0.686, 23.2, 0.48, 1.2], "300 to 400": [14.8, 0.601, 20.6, 0.49, 2.6], "400 to 500": [12.7, 0.465, 12.0, 0.46, 6.6], "500 to 600": [8.2, 0.404, 5.6, 0.39, 5.3], "600 to 700": [8.6, 0.255, 3.1, 0.32, 6.3], "700 to 800": [8.5, 0.156, 1.4, 0.21, 20.5], "800 to 900": [9.1, 0.198, 1.5, 0.21, 29.3], "900 to 1000": [8.0, 0.233, 1.2, 0.19, 17.5], "1000 to 1100": [4.9, 0.213, 0.5, 0.14, 7.2], "1100 to 1200": [1.5, 0.077, 0.0, 0.04, 2.4], "1200 to 1300": [0.3, 0.029, 0.0, 0.02, 0.6]}}, "dielectric_response": {"method": "Perturbation theory in r²SCAN+rVV10 by our DFT code, on a shifted 2×2×2 mesh, with the ions' part from the harmonic modes at Γ. One soft mode can dominate that part in a cell, so these are medians over every cell.", "known_error": "These weren't checked against measurements, and defect levels in a quenched cell's gap can inflate them. In 16 cells the electronic constant was a median 7% above that of a method in VASP, and the static one 11%.", "electronic_dielectric_constant": 4.83, "static_dielectric_constant": 8.66, "mean_born_charges_e": {"N": -2.55, "O": -2.11, "Si": 2.79}}, "run_times": ["r²SCAN+rVV10 relaxation, perturbation theory with a field and Allen–Feldman sums in our DFT code, 6 runs (98 to 102 atoms): 630 to 908 s each on 16 vCPUs (AMD EPYC, Intel Xeon)."]}